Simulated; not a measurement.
{"series": "Crystals in I4/mmm with 2 Ge, 2 Ni and 1 X in the primitive cell: Hall coefficients", "what_changes": "the element X, and at times its site or the structure's type", "about": "These values are gathered from the members' own records, and the series may have further members that aren't given here. A pair of members is compared in the methods that have both. The methods disagree on it if two put it in opposite orders, each by more than any stated margin, and it's otherwise too close to tell if one is within that margin. Signs are counted likewise. A percentage is null where the mean size is within the margin. Agreement between methods doesn't show that they're right.", "quantities": [{"quantity": "the mean weak-field Hall coefficient at 295 K, for equal mean free paths, in 1e-10 m³/C", "methods_and_checks": ["Plane-wave PAW DFT, on perfect crystals at zero pressure, some of which may really be disordered, or stable only at another pressure or temperature. The main method is r²SCAN. Every method takes the main one's 0 K lattice. The transport is semiclassical, and the scattering isn't calculated: all states are assumed to have equal paths. The mean is a third of the Hall tensor's trace, and is negative for electrons. Our Hall coefficients missed their lab check, which was fixed beforehand for equal paths. In 15 nonmagnetic compounds at room temperature, two of them silicides and none an aluminide, the main method's differed from the measured ones by a median 59%, with one sign wrong, and 5 of 14 elements' signs were wrong too. For equal times the compounds' differed by 57%, with no sign wrong. With the phonons' own scattering they differed by 39%, with no sign wrong, in the 14 that gave a value. Most of the measurements are of films or were read off figures, and three doubtful ones were left out. Other studies of three of our worst misses, which we looked for only afterwards, differ from those used by up to tenfold and lie nearer to ours, so these figures may overstate our errors up to twofold."], "members": [{"member": "CaNi2Ge2 (I4/mmm)", "note": "In HSE06 the program warned of a possible lower state, with a gap or unpaired spins, though true metals can get that warning too. None was searched for. In r²SCAN its bands' parts of the mean Hall coefficient for equal paths nearly cancel, so unequal scattering could change even its sign.", "r²SCAN": 0.443, "PBEsol": 0.452, "LAK": 0.472, "HSE06": 0.458, "r²SCAN with spin–orbit coupling": 0.432}, {"member": "SrNi2Ge2 (I4/mmm)", "note": "In HSE06 the program warned of a possible lower state, with a gap or unpaired spins, though true metals can get that warning too. None was searched for. In r²SCAN its bands' parts of the mean Hall coefficient for equal paths nearly cancel, so unequal scattering could change even its sign.", "r²SCAN": 0.243, "PBEsol": 0.267, "LAK": 0.248, "HSE06": 0.248, "r²SCAN with spin–orbit coupling": 0.278}, {"member": "YNi2Ge2 (I4/mmm)", "note": "In HSE06 the program warned of a possible lower state, with a gap or unpaired spins, though true metals can get that warning too. None was searched for. In r²SCAN its bands' parts of the mean Hall coefficient for equal paths nearly cancel, so unequal scattering could change even its sign.", "r²SCAN": 0.277, "PBEsol": 0.333, "LAK": 0.33, "HSE06": 0.16, "r²SCAN with spin–orbit coupling": 0.311}, {"member": "BaNi2Ge2 (I4/mmm)", "note": "In HSE06 the program warned of a possible lower state, with a gap or unpaired spins, though true metals can get that warning too. None was searched for. In r²SCAN its ρλ differs 2.8-fold between directions, so a polycrystal's Hall coefficient can lie far from this mean.", "r²SCAN": 1.36, "PBEsol": 0.328, "LAK": 1.32, "HSE06": 1.24, "r²SCAN with spin–orbit coupling": 1.3}, {"member": "LaNi2Ge2 (I4/mmm)", "note": "In HSE06 the program warned of a possible lower state, with a gap or unpaired spins, though true metals can get that warning too. None was searched for.", "r²SCAN": 1.38, "PBEsol": 1.29, "LAK": 1.38, "HSE06": 1.07, "r²SCAN with spin–orbit coupling": 1.37}, {"member": "LuNi2Ge2 (I4/mmm)", "note": "The mean Hall coefficient's sign depends on the scattering: r²SCAN's for equal paths is the opposite of that for equal times, and so may be wrong. In r²SCAN its bands' parts of the mean Hall coefficient for equal paths nearly cancel, so unequal scattering could change even its sign.", "r²SCAN": -0.008, "PBEsol": 0.058, "LAK": 0.054, "HSE06": 0.042, "r²SCAN with spin–orbit coupling": 0.016}], "agreement": {"margin": 0.05, "all methods": {"on_each_member's_sign": {"agree": 5, "disagree": 0, "too_close_to_tell": 1}, "on_each_pair's_order": {"agree": 11, "disagree": 3, "too_close_to_tell": 1}}, "PBEsol against r²SCAN": {"on_each_member's_sign": {"agree": 5, "disagree": 0, "too_close_to_tell": 1}, "on_each_pair's_order": {"agree": 11, "disagree": 1, "too_close_to_tell": 3}, "mean_difference": -0.161, "mean_absolute_difference_as_percent_of_the_mean_size": 34.4, "mean_absolute_difference_in_changes_between_members_as_percent_of_their_mean_size": 56.8}, "LAK against r²SCAN": {"on_each_member's_sign": {"agree": 5, "disagree": 0, "too_close_to_tell": 1}, "on_each_pair's_order": {"agree": 13, "disagree": 0, "too_close_to_tell": 2}, "mean_difference": 0.0182, "mean_absolute_difference_as_percent_of_the_mean_size": 5.1, "mean_absolute_difference_in_changes_between_members_as_percent_of_their_mean_size": 6.6}, "HSE06 against r²SCAN": {"on_each_member's_sign": {"agree": 5, "disagree": 0, "too_close_to_tell": 1}, "on_each_pair's_order": {"agree": 13, "disagree": 0, "too_close_to_tell": 2}, "mean_difference": -0.0795, "mean_absolute_difference_as_percent_of_the_mean_size": 16.6, "mean_absolute_difference_in_changes_between_members_as_percent_of_their_mean_size": 22.3}, "r²SCAN with spin–orbit coupling against r²SCAN": {"on_each_member's_sign": {"agree": 5, "disagree": 0, "too_close_to_tell": 1}, "on_each_pair's_order": {"agree": 13, "disagree": 0, "too_close_to_tell": 2}, "mean_difference": 0.002, "mean_absolute_difference_as_percent_of_the_mean_size": 4.7, "mean_absolute_difference_in_changes_between_members_as_percent_of_their_mean_size": 6.2}}}, {"quantity": "the mean weak-field Hall coefficient at 295 K, for equal relaxation times, in 1e-10 m³/C", "methods_and_checks": ["Plane-wave PAW DFT, on perfect crystals at zero pressure, some of which may really be disordered, or stable only at another pressure or temperature. The main method is r²SCAN. Every method takes the main one's 0 K lattice. The transport is semiclassical, and the scattering isn't calculated: all states are assumed to have equal times. The mean is a third of the Hall tensor's trace, and is negative for electrons. Our Hall coefficients missed their lab check, which was fixed beforehand for equal paths. In 15 nonmagnetic compounds at room temperature, two of them silicides and none an aluminide, the main method's differed from the measured ones by a median 59%, with one sign wrong, and 5 of 14 elements' signs were wrong too. For equal times the compounds' differed by 57%, with no sign wrong. With the phonons' own scattering they differed by 39%, with no sign wrong, in the 14 that gave a value. Most of the measurements are of films or were read off figures, and three doubtful ones were left out. Other studies of three of our worst misses, which we looked for only afterwards, differ from those used by up to tenfold and lie nearer to ours, so these figures may overstate our errors up to twofold."], "members": [{"member": "CaNi2Ge2 (I4/mmm)", "note": "In HSE06 the program warned of a possible lower state, with a gap or unpaired spins, though true metals can get that warning too. None was searched for. In r²SCAN its bands' parts of the mean Hall coefficient for equal paths nearly cancel, so unequal scattering could change even its sign.", "r²SCAN": 1.1, "PBEsol": 1.09, "LAK": 1.14, "HSE06": 1.01, "r²SCAN with spin–orbit coupling": 1.08}, {"member": "SrNi2Ge2 (I4/mmm)", "note": "In HSE06 the program warned of a possible lower state, with a gap or unpaired spins, though true metals can get that warning too. None was searched for. In r²SCAN its bands' parts of the mean Hall coefficient for equal paths nearly cancel, so unequal scattering could change even its sign.", "r²SCAN": 1.31, "PBEsol": 1.2, "LAK": 1.29, "HSE06": 1.29, "r²SCAN with spin–orbit coupling": 1.3}, {"member": "YNi2Ge2 (I4/mmm)", "note": "In HSE06 the program warned of a possible lower state, with a gap or unpaired spins, though true metals can get that warning too. None was searched for. In r²SCAN its bands' parts of the mean Hall coefficient for equal paths nearly cancel, so unequal scattering could change even its sign.", "r²SCAN": 0.993, "PBEsol": 0.979, "LAK": 1.03, "HSE06": 0.948, "r²SCAN with spin–orbit coupling": 1.05}, {"member": "BaNi2Ge2 (I4/mmm)", "note": "In HSE06 the program warned of a possible lower state, with a gap or unpaired spins, though true metals can get that warning too. None was searched for. In r²SCAN its ρλ differs 2.8-fold between directions, so a polycrystal's Hall coefficient can lie far from this mean.", "r²SCAN": 1.52, "PBEsol": 1.32, "LAK": 1.61, "HSE06": 1.53, "r²SCAN with spin–orbit coupling": 1.45}, {"member": "LaNi2Ge2 (I4/mmm)", "note": "In HSE06 the program warned of a possible lower state, with a gap or unpaired spins, though true metals can get that warning too. None was searched for.", "r²SCAN": 1.13, "PBEsol": 1.04, "LAK": 1.15, "HSE06": 1.1, "r²SCAN with spin–orbit coupling": 1.17}, {"member": "LuNi2Ge2 (I4/mmm)", "note": "The mean Hall coefficient's sign depends on the scattering: r²SCAN's for equal paths is the opposite of that for equal times, and so may be wrong. In r²SCAN its bands' parts of the mean Hall coefficient for equal paths nearly cancel, so unequal scattering could change even its sign.", "r²SCAN": 0.736, "PBEsol": 0.74, "LAK": 0.793, "HSE06": 0.754, "r²SCAN with spin–orbit coupling": 0.862}], "agreement": {"margin": 0.05, "all methods": {"on_each_member's_sign": {"agree": 6, "disagree": 0}, "on_each_pair's_order": {"agree": 13, "disagree": 0, "too_close_to_tell": 2}}, "PBEsol against r²SCAN": {"on_each_member's_sign": {"agree": 6, "disagree": 0}, "on_each_pair's_order": {"agree": 14, "disagree": 0, "too_close_to_tell": 1}, "mean_difference": -0.07, "mean_absolute_difference_as_percent_of_the_mean_size": 6.3, "mean_absolute_difference_in_changes_between_members_as_percent_of_their_mean_size": 28.5}, "LAK against r²SCAN": {"on_each_member's_sign": {"agree": 6, "disagree": 0}, "on_each_pair's_order": {"agree": 14, "disagree": 0, "too_close_to_tell": 1}, "mean_difference": 0.0373, "mean_absolute_difference_as_percent_of_the_mean_size": 3.9, "mean_absolute_difference_in_changes_between_members_as_percent_of_their_mean_size": 13.5}, "HSE06 against r²SCAN": {"on_each_member's_sign": {"agree": 6, "disagree": 0}, "on_each_pair's_order": {"agree": 14, "disagree": 0, "too_close_to_tell": 1}, "mean_difference": -0.0262, "mean_absolute_difference_as_percent_of_the_mean_size": 3.1, "mean_absolute_difference_in_changes_between_members_as_percent_of_their_mean_size": 14.6}, "r²SCAN with spin–orbit coupling against r²SCAN": {"on_each_member's_sign": {"agree": 6, "disagree": 0}, "on_each_pair's_order": {"agree": 13, "disagree": 0, "too_close_to_tell": 2}, "mean_difference": 0.0205, "mean_absolute_difference_as_percent_of_the_mean_size": 4.8, "mean_absolute_difference_in_changes_between_members_as_percent_of_their_mean_size": 25.7}}}, {"quantity": "the transverse magnetoresistance at 295 K, in 10 T and for a path of 10 nm, in %", "methods_and_checks": ["Plane-wave PAW DFT, on perfect crystals at zero pressure, some of which may really be disordered, or stable only at another pressure or temperature. The main method is r²SCAN. Every method takes the main one's 0 K lattice. The transport is semiclassical, and the scattering isn't calculated: all states are assumed to have equal paths. It's a mean over three axes at right angles, and has no lab check."], "members": [{"member": "CaNi2Ge2 (I4/mmm)", "note": "In HSE06 the program warned of a possible lower state, with a gap or unpaired spins, though true metals can get that warning too. None was searched for.", "r²SCAN": 1.1, "PBEsol": 1.1, "LAK": 1.1, "HSE06": 1.2, "r²SCAN with spin–orbit coupling": 1.0}, {"member": "SrNi2Ge2 (I4/mmm)", "note": "In HSE06 the program warned of a possible lower state, with a gap or unpaired spins, though true metals can get that warning too. None was searched for.", "r²SCAN": 1.3, "PBEsol": 1.4, "LAK": 1.3, "HSE06": 1.4, "r²SCAN with spin–orbit coupling": 1.2}, {"member": "YNi2Ge2 (I4/mmm)", "note": "In HSE06 the program warned of a possible lower state, with a gap or unpaired spins, though true metals can get that warning too. None was searched for.", "r²SCAN": 0.92, "PBEsol": 0.92, "LAK": 0.94, "HSE06": 0.95, "r²SCAN with spin–orbit coupling": 0.85}, {"member": "BaNi2Ge2 (I4/mmm)", "note": "In HSE06 the program warned of a possible lower state, with a gap or unpaired spins, though true metals can get that warning too. None was searched for.", "r²SCAN": 0.93, "PBEsol": 1.1, "LAK": 0.95, "HSE06": 0.92, "r²SCAN with spin–orbit coupling": 0.84}, {"member": "LaNi2Ge2 (I4/mmm)", "note": "In HSE06 the program warned of a possible lower state, with a gap or unpaired spins, though true metals can get that warning too. None was searched for.", "r²SCAN": 0.96, "PBEsol": 1.0, "LAK": 0.94, "HSE06": 0.97, "r²SCAN with spin–orbit coupling": 0.84}, {"member": "LuNi2Ge2 (I4/mmm)", "r²SCAN": 0.96, "PBEsol": 0.96, "LAK": 1.0, "HSE06": 0.99, "r²SCAN with spin–orbit coupling": 0.84}], "agreement": {"margin": 0.01, "all methods": {"on_each_member's_sign": {"agree": 6, "disagree": 0}, "on_each_pair's_order": {"agree": 8, "disagree": 4, "too_close_to_tell": 3}}, "PBEsol against r²SCAN": {"on_each_member's_sign": {"agree": 6, "disagree": 0}, "on_each_pair's_order": {"agree": 10, "disagree": 2, "too_close_to_tell": 3}, "mean_difference": 0.0517, "mean_absolute_difference_as_percent_of_the_mean_size": 5.0, "mean_absolute_difference_in_changes_between_members_as_percent_of_their_mean_size": 49.4}, "LAK against r²SCAN": {"on_each_member's_sign": {"agree": 6, "disagree": 0}, "on_each_pair's_order": {"agree": 11, "disagree": 0, "too_close_to_tell": 4}, "mean_difference": 0.01, "mean_absolute_difference_as_percent_of_the_mean_size": 1.6, "mean_absolute_difference_in_changes_between_members_as_percent_of_their_mean_size": 15.8}, "HSE06 against r²SCAN": {"on_each_member's_sign": {"agree": 6, "disagree": 0}, "on_each_pair's_order": {"agree": 13, "disagree": 0, "too_close_to_tell": 2}, "mean_difference": 0.0433, "mean_absolute_difference_as_percent_of_the_mean_size": 4.5, "mean_absolute_difference_in_changes_between_members_as_percent_of_their_mean_size": 34.0}, "r²SCAN with spin–orbit coupling against r²SCAN": {"on_each_member's_sign": {"agree": 6, "disagree": 0}, "on_each_pair's_order": {"agree": 9, "disagree": 0, "too_close_to_tell": 6}, "mean_difference": -0.1, "mean_absolute_difference_as_percent_of_the_mean_size": 9.7, "mean_absolute_difference_in_changes_between_members_as_percent_of_their_mean_size": 14.1}}}]}